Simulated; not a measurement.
{"formula": "Hf2Fe5AlB2", "space_group": "P4/mbm", "property": "relaxed structure and formation energy", "method": {"name": "r²SCAN", "program": "dft", "known_error": "On magnetic metals in our tests, it missed measured formation enthalpies by 0.08 eV per atom and volumes by 2% on average. Its competing phases and elements may have used any of our builds. Put on one zero, their energies agreed within 0.13 meV per atom in nine of ten, but about one magnetic run in fifty ended in another state."}, "notes": ["A learned potential took the relaxation's first steps, and DFT finished it. No distortion of lower symmetry was looked for, except any that an order of spins or orbitals brings, so the crystal may be unstable against one.", "The values with spin–orbit coupling rest on a further run, with no atom moved and the spins started along c. All the others leave it out.", "The hull is built from a list of measured and predicted phases of these elements, in the same method. Most of those were relaxed by a learned potential and then loosely by DFT, which in a few left the potential's cell as it was.", "In our tests the cohesive energies of 22 transition metals missed by 0.4 eV per atom on average, and a compound carries its elements' errors in proportion.", "The states at the Fermi level are averaged over about 0.1 eV.", "A label such as Fe1 counts that element's sites, in the structure's order.", "Our list of phases has no other structure of this formula, so none was compared.", "r²SCAN puts the magnetic metals Cr, Fe and Co too low in energy beside many of their compounds, so one that has been made can seem unstable, most of all where that element is among its competing phases. In our tests, the formation energies of CoSb, Co₂P, Zr₂Co, HfCo₂, FeGe, FeSi and Cr₃Si lay about 0.1 to 0.2 eV per atom above measured ones, but those of Pt's alloys with Cr or Fe (CrPt₃, FePt, FePt₃ and Fe₃Pt) lay about as far below.", "r²SCAN can give a metal moments that are too large, or that the real one lacks, and can choose the wrong order."], "caution": "Some of these results are doubtful; see the notes after them.", "structure": {"cell": {"a": 8.642, "c": 3.103}, "sites": [["Hf", "4g", 0.1765, 0.6765, 0], ["Fe", "2c", 0, 0.5, 0.5], ["Fe", "8j", 0.0675, 0.2222, 0.5], ["Al", "2a", 0, 0, 0], ["B", "4g", 0.38, 0.88, 0]], "relaxed_in": "r²SCAN", "before_relaxation": {"source": "a calculated one from the Alexandria database", "space_group": "P4/mbm", "cell": {"a": 8.76, "c": 3.013}, "sites": [["Hf", "4g", 0.1767, 0.6767, 0], ["Fe", "2c", 0, 0.5, 0.5], ["Fe", "8j", 0.0673, 0.2218, 0.5], ["Al", "2a", 0, 0, 0], ["B", "4g", 0.3795, 0.8795, 0]]}}, "values": {"formation_energy_eV_per_atom": -0.308, "energy_above_hull_meV_per_atom": 164, "cohesive_energy_eV_per_atom": 5.51, "band_gap_eV": 0.0, "states_at_fermi_level_per_eV_per_atom": 0.61, "unenhanced_sommerfeld_coefficient_mJ_per_K2_per_mol_of_atoms": 1.45, "density_g_per_cm3": 9.81, "volume_Å3_per_atom": 11.59, "magnetic_order": "ferromagnetic", "kind_of_order_is_decided_in_this_method": false, "net_moment_μB_per_formula_unit": 4.8, "formation_energy_with_spin_orbit_eV_per_atom": -0.313, "band_gap_with_spin_orbit_eV": 0.0, "states_at_fermi_level_with_spin_orbit_per_eV_per_atom": 0.6, "dimensions_of_bonding": 3, "is_polar": false, "nearest_neighbours_Å": {"Fe–B": 2.12, "Hf–B": 2.49, "Fe–Al": 2.54}, "neighbours": {"Hf": "3 B (1 at 2.49 and 2 at 2.61 Å), 10 Fe (2 at 2.66, 4 at 2.73 and 4 at 2.76 Å), 2 Hf at 3.10 Å and 2 Al at 3.18 Å", "Fe1": "4 B at 2.13 Å, 4 Fe at 2.47 Å and 4 Hf at 2.66 Å", "Fe2": "2 B at 2.12 Å (94° apart), 4 Fe (1 at 2.47, 1 at 2.57 and 2 at 2.84 Å), 2 Al at 2.54 Å and 4 Hf (2 at 2.73 and 2 at 2.76 Å)", "Al": "8 Fe at 2.54 Å, 2 Al at 3.10 Å and 4 Hf at 3.18 Å", "B": "6 Fe (4 at 2.12 and 2 at 2.13 Å) and 3 Hf (1 at 2.49 and 2 at 2.61 Å)"}, "lowest_mixture_of_other_formulas": [{"formula": "Fe3Al", "space_group": "R-3m", "share_of_atoms": 0.4, "formation_energy_eV_per_atom": -0.188, "structure_is_from": "our own calculations"}, {"formula": "HfB2", "space_group": "P6/mmm", "share_of_atoms": 0.3, "formation_energy_eV_per_atom": -1.07, "structure_is_from": "the Materials Project"}, {"formula": "HfFe2", "space_group": "Fd-3m", "share_of_atoms": 0.3, "formation_energy_eV_per_atom": -0.256, "structure_is_from": "the Materials Project"}], "energy_above_that_mixture_meV_per_atom": 164, "lower_form_from_the_search_of_magnetic_orders": {"space_group": "P4/mbm", "cell": {"a": 8.65, "c": 6.25}, "sites": [["Hf", "8k", 0.1767, 0.6767, 0.2473], ["Fe", "2c", 0, 0.5, 0.5], ["Fe", "2d", 0, 0.5, 0], ["Fe", "8i", 0.0681, 0.2216, 0], ["Fe", "8j", 0.0665, 0.2236, 0.5], ["Al", "4e", 0, 0, 0.2442], ["B", "8k", 0.3804, 0.8804, 0.2406]]}}, "notes_on_the_results": {"notes": ["The search of magnetic orders also led to another form, with space group P4/mbm and 11.69 Å³ per atom, which is 4 meV per atom lower. That form is ferromagnetic, with moments of up to 1.86 μB within atomic spheres.", "Neighbours in that form: Hf has 3 B (1 at 2.49 and 2 at 2.61 Å), 10 Fe at 2.66 to 2.77 Å, 2 Hf at 3.09 and 3.16 Å and 2 Al at 3.19 Å. Fe1 has 4 B at 2.18 Å, 4 Fe at 2.46 Å and 4 Hf at 2.68 Å. Fe2 has 4 B at 2.10 Å, 4 Fe at 2.48 Å and 4 Hf at 2.66 Å. Fe3 and Fe4 have 2 B at 2.08 to 2.16 Å (92 to 97° apart), 4 Fe at 2.46 to 2.85 Å, 2 Al at 2.52 to 2.57 Å and 4 Hf at 2.72 to 2.77 Å. Al has 8 Fe (4 at 2.52 and 4 at 2.57 Å), 2 Al at 3.05 and 3.20 Å and 4 Hf at 3.19 Å. B has 6 Fe at 2.08 to 2.18 Å and 3 Hf (1 at 2.49 and 2 at 2.61 Å).", "The other values and the later notes are of the crystal, and not of that form.", "The formation energy is relative to hcp Hf, ferromagnetic bcc Fe, fcc Al and α-rhombohedral B.", "The magnetic order is undecided, since the lowest states are too close to rank with confidence."]}, "run_times": {"relaxation_and_ground_state": ["The learned potential PET-OMat, first guess at the structure, which DFT may not use (20 atoms): 8 s on 4 vCPUs (AMD EPYC).", "r²SCAN single point, 3 runs: from 32 s (20 atoms, 224 k-points, light settings) to 2.3 min (40 atoms, 24 k-points, spin-polarised) on 4 vCPUs (Intel Xeon), summing to 3.6 min.", "r²SCAN single point, 22 runs (spin-polarised): from 15 s (20 atoms, 224 k-points, light settings) to 2.5 min (80 atoms, 64 k-points, light settings) on 16 vCPUs (Intel Xeon), summing to 21 min.", "r²SCAN relaxation, 8 runs (spin-polarised): from 60 s (20 atoms, 162 k-points, 6 steps) to 5.6 min (40 atoms, 90 k-points, 14 steps) on 16 vCPUs (Intel Xeon), summing to 23 min.", "r²SCAN single point, 2 runs (20 atoms, spin-polarised, light settings): 50 s (180 k-points) and 66 s (162 k-points) on 16 vCPUs (Intel Xeon).", "r²SCAN single point with band energies (20 atoms, 400 k-points, bands at 125 k-points, spin-polarised): 60 s on 16 vCPUs (Intel Xeon).", "r²SCAN single point with density of states (20 atoms, 108 k-points, 864-point k-mesh for the density of states, spin-polarised): 40 s on 16 vCPUs (Intel Xeon).", "r²SCAN+SOC single point with density of states (20 atoms, 108 k-points, 864-point k-mesh for the density of states): 2.4 min on 16 vCPUs (Intel Xeon).", "Together these used 13 vCPU-hours."]}}